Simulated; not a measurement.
{"formula": "Rb2PoBr6", "space_group": "I4/m", "property": "refractive index and optical absorption", "method": {"name": "r²SCAN with spin–orbit coupling, by independent particles, with the shift that would give HSE06's gap without the coupling, and without excitons, local fields or phonons", "program": "dft", "known_error": "In our tests it missed 15 measured gaps of compounds of Tl, Pb or Bi by 0.4 eV on average, mostly too low, and eight refractive indices were 4% too high."}, "notes": ["Each transition is smeared by 0.1 eV, which limits how well an onset is placed.", "The remaining notes are on the crystal's structure and ground state.", "Nearly all the compounds of Po from which the hull is built are copies of like elements' compounds, so a missing competing phase is likelier than usual.", "Without spin–orbit coupling, the gap in r²SCAN+rVV10 of a compound of Pb, Bi or Po can be far wider than the real one, as it is in PbTe and Bi₂Te₃.", "With spin–orbit coupling a gap in r²SCAN+rVV10 is usually too narrow, so it needn't be nearer the real one than the gap without."], "structure": {"cell": {"a": 7.51, "c": 11.175}, "sites": [["Rb", "4d", 0, 0.5, 0.25], ["Po", "2a", 0, 0, 0], ["Br", "4e", 0, 0, 0.2481], ["Br", "8h", 0.2118, 0.3008, 0]], "relaxed_in": "r²SCAN+rVV10", "starting_structure": "a calculated one, made by putting other elements into a structure from the Materials Project or the Crystallography Open Database, with its cell estimated from like compounds, by learned potentials and a fit to DFT's volumes"}, "values": {"refractive_index_at_long_wavelengths": 2.17, "electronic_permittivity": 4.7, "refractive_index_at_589_nm": 2.46, "refractive_index_at_589_nm_by_polarisation": {"across c": 2.47, "along c": 2.43}, "birefringence_at_long_wavelengths": 0.018, "birefringence_at_589_nm": 0.049, "abbe_number": null, "onset_of_direct_absorption_at_1_per_μm_eV": 2.61, "onset_above_band_gap_eV": 0.22, "onset_of_direct_absorption_at_10_per_μm_eV": 2.67, "direct_absorption_at_589_nm_per_μm": 0, "efficiency_of_an_ideal_solar_cell_0.5_μm_thick_by_direct_absorption_percent": 9.4}, "ground_state": {"method": "r²SCAN+rVV10", "program": "dft", "energy_above_hull_meV_per_atom": 0, "magnetic_order": "none"}, "notes_on_the_results": {"notes": ["Every transition is moved up by 0.43 eV, which without the coupling would make the least direct gap 3.55 eV, as in HSE06. The coupling narrows r²SCAN's least direct gap by 0.94 eV, to 2.18 eV, which the shift makes 2.61 eV. It narrows r²SCAN's band gap by 0.87 eV, and the same change turns the 3.26 eV in HSE06 into 2.38 eV.", "Up to 10 eV, the mean ε₂, smoothed by 0.1 eV, has peaks of 7.3 at 2.8 eV, 3.8 at 3.6 eV, 4.9 at 4.8 eV and 5.3 at 8.8 eV.", "The mean index rises by 0.6044 from 656 to 486 nm, for an Abbe number of 2.4, which doesn't count, since the crystal absorbs at or near those wavelengths.", "Sunlight (AM1.5G) offers 7.7 mA/cm² above the band gap of 2.38 eV, of which a film 500 nm thick on a mirror, with no reflection at its front, absorbs 5.0 by direct transitions. With only the radiative loss of a perfect absorber with that gap, a film's efficiency would be 9.4%.", "Without the coupling, by the same functional and shift, absorption would reach 1 per μm at 3.55 eV, which is 0.29 eV above its band gap of 3.26 eV; the index at 589 nm would be 2.23; the Abbe number would be 10.0; a film's efficiency would be 1.0%."]}, "run_times": {"this_property": ["r²SCAN single point, 2 runs (9 atoms): 7 s (3×3×3 k-mesh) and 17 s (5×5×5 k-mesh) on 4 vCPUs (Intel Xeon).", "r²SCAN single point with band energies, 2 runs (9 atoms, 3×3×3 k-mesh): 25 s (bands at 55 k-points) and 25 s (bands at 49 k-points) on 4 vCPUs (Intel Xeon).", "HSE06 single point with band energies (9 atoms, 3×3×3 k-mesh, bands at 4 k-points): 9 s on 16 vCPUs (AMD EPYC).", "r²SCAN+SOC single point with band energies (9 atoms, 3×3×3 k-mesh, with a search for the band edges over many further k-points): 1.9 min on 16 vCPUs (Intel Xeon).", "r²SCAN+SOC single point with independent-particle optics (9 atoms, 75 k-points, 2,025-point k-mesh for the optics, 108 empty bands): 26 min on 16 vCPUs (Intel Xeon).", "r²SCAN single point with independent-particle optics (9 atoms, 75 k-points, 2,025-point k-mesh for the optics, 54 empty bands): 1.7 min on 16 vCPUs (Intel Xeon).", "r²SCAN single point with independent-particle optics (9 atoms, 4×4×4 k-mesh, 54 empty bands, k·p interpolation between the k-points): 3.2 min on 4 vCPUs (Intel Xeon).", "Together these used 8.4 vCPU-hours."]}}